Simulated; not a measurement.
{"formula": "WRuRhPt", "space_group": "Pmmm", "property": "electric field gradients and quadrupole couplings", "method": {"name": "r²SCAN", "program": "dft", "known_error": "These runs use's own PAW data, which differ from the ground state's."}, "notes": ["The gradients are for atoms at rest. Vzz is the tensor's principal value of largest size. A coupling is the size of eQVzz/h, for the isotope's tabulated quadrupole moment Q (Stone, IAEA, INDC(NDS)-0833, 2021).", "Spin–orbit coupling is left out, which can move the gradients at and beside W and Pt. In our tests it moved some heavy elements' by next to nothing, and Bi's in Bi₂Se₃ by over half.", "We haven't compared a gradient at W and Pt with measurement, so the known error doesn't cover it."], "caution": "Some of these results are doubtful; see the notes after them.", "structure": {"cell": {"a": 3.777, "b": 3.848, "c": 3.964}, "sites": [["W", "1a", 0, 0, 0], ["Ru", "1f", 0.5, 0.5, 0], ["Rh", "1d", 0.5, 0, 0.5], ["Pt", "1g", 0, 0.5, 0.5]], "relaxed_in": "r²SCAN", "starting_structure": "a calculated one from the Alexandria database"}, "values": {"sites": {"W": {"Vzz_1e21_V_per_m2": 1.24, "asymmetry": 0.41}, "Ru": {"Vzz_1e21_V_per_m2": -1.25, "asymmetry": 0.94, "isotope": "101Ru", "quadrupole_coupling_size_MHz": 13.9, "highest_NQR_line_MHz": 3.7}, "Rh": {"Vzz_1e21_V_per_m2": 2.69, "asymmetry": 0.2}, "Pt": {"Vzz_1e21_V_per_m2": 3.98, "asymmetry": 0.46, "Vzz_axis": "along b"}}}, "ground_state": {"method": "r²SCAN", "program": "dft", "energy_above_hull_meV_per_atom": 78, "magnetic_order": "none"}, "notes_on_the_results": {"notes": ["By Löwdin's projections in the DFT code, Pt's d orbitals hold 8.79 electrons, and dxy + dx²−y² − (dxz + dyz)/2 − dz² is +0.01, with z along the axis of Vzz. These counts move charge from anions to cations, so they compare only between sites with like neighbours, and to about 0.03 electron. A positive imbalance makes Vzz more positive, but uneven p orbitals, which aren't counted, often outweigh it.", "The gradient at Pt is what is left of large parts that cancel.", "At W, Ru and Rh, a coarser mesh of k-points may change the gradient by up to a quarter, or by 0.04 × 10²¹ V/m² where it is small.", "Where the asymmetry is near 1, Vzz's sign and axis say little."]}, "run_times": {"this_property": ["r²SCAN single point with electric field gradients (4 atoms, 16,800 k-points): 3.6 min on 4 vCPUs (Intel Xeon).", "r²SCAN single point with electric field gradients on a coarser k-mesh as a check (4 atoms, 6,720 k-points): 2.2 min on 4 vCPUs (Intel Xeon).", "r²SCAN single point (4 atoms, 3,718 k-points): 28 s on 4 vCPUs (AMD EPYC).", "Together these used 25 vCPU-minutes."]}}